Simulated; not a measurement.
{"formula": "FeGeO", "space_group": "Amm2", "property": "altermagnetism and spin splitting", "method": {"name": "r²SCAN", "program": "dft", "known_error": "Its classing of a given order agreed with a second analysis for all 137 antiferromagnets in our tests, so it is as sure as the calculated order and structure."}, "notes": ["The remaining notes are on the crystal's structure and ground state.", "Without a U, r²SCAN can turn an insulating oxide or halide with moments into a metal.", "r²SCAN can give a metal moments that are too large, or that the real one lacks, and can choose the wrong order."], "caution": "The crystal's structure or ground state is in some doubt; see the notes after the results.", "values": {"is_altermagnet": false, "largest_spin_moment_within_a_sphere_μB": 3.15, "best_other_order_less_best_altermagnet_meV_per_magnetic_atom": -111}, "structure": {"cell": {"a": 10.194, "b": 2.859, "c": 5.404}, "sites": [["Fe", "4c", 0.1963, 0, 0], ["Ge", "2a", 0, 0, 0.3315], ["Ge", "2b", 0.5, 0, 0.7006], ["O", "4c", 0.2894, 0, 0.6921]], "relaxed_in": "r²SCAN", "starting_structure": "a calculated one from the Alexandria database"}, "ground_state": {"method": "r²SCAN", "program": "dft", "energy_above_hull_meV_per_atom": 300, "magnetic_order": "antiferromagnetic"}, "notes_on_the_results": {"notes": ["In the calculated order, spins are parallel out to 2.86 Å, and opposed in all of the Fe–Fe pairs at 3.06 Å and in all at 4.00 Å. The real crystal's pattern can be another.", "It isn't an altermagnet, since a translation takes one spin's atoms to the other's, which makes the two spins' bands the same at every k-point. Of the orders that were searched, the best altermagnet lies 111 meV per Fe higher. That compares the best order of each sort on the structure and k-points of the search's rougher runs, and so leaves out what each gains by relaxing.", "The remaining notes are on the crystal's structure and ground state.", "Against the structure on which the magnetic orders were first compared, the lowest one's relaxation strains the crystal by up to 3.9% and shifts atoms by up to 0.09 Å."]}}